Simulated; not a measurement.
{"formula": "Rb2CuAuBr6", "space_group": "I4/mmm", "property": "lattice thermal conductivity", "of": {"temperature_K": 600}, "method": {"name": "the phonons' Boltzmann equation by relaxation times, with three-phonon and isotope scattering, and wave-like tunnelling between branches, on forces from r²SCAN+rVV10", "program": "The DFT code and phono3py 4.13, with our own scripts for the force constants", "known_error": "In our tests near 300 K, some in PBEsol, crystals that were too anharmonic for this method or had imaginary modes came out at 0.3 to 4 times the measured value."}, "notes": ["Cu and Au are ordered here on sites with like surroundings, over which a real sample may mix them at random. The conductivity is the ordered model's. Scattering by disorder is left out, so the disordered alloy's may be several times lower, above all where it mixes unlike masses.", "An element's sites are numbered in the order in which the structure lists them.", "Wavevectors q are in the reciprocal axes of the conventional cell.", "The values leave out spin–orbit coupling.", "The remaining notes are on the crystal's structure and ground state.", "r²SCAN+rVV10 puts Cu's and Ag's filled d levels too high, so such a compound's gap is typically 1 to 2 eV too narrow, and can close."], "caution": "Some of these results are doubtful; see the notes after them.", "values": {"conductivity_W_per_m_K": null}, "structure": {"cell": {"a": 7.419, "c": 10.958}, "sites": [["Rb", "4d", 0, 0.5, 0.25], ["Cu", "2a", 0, 0, 0], ["Au", "2b", 0, 0, 0.5], ["Br", "4e", 0, 0, 0.2115], ["Br", "8h", 0.2619, 0.2619, 0]], "relaxed_in": "r²SCAN+rVV10", "starting_structure": "a calculated one from the Open Quantum Materials Database"}, "ground_state": {"method": "r²SCAN+rVV10", "program": "dft", "energy_above_hull_meV_per_atom": 0, "magnetic_order": "none"}, "notes_on_the_results": {"notes": ["The conductivity isn't settled, since the fitted force constants give imaginary phonons, among them a long sound wave of 2i cm⁻¹ at q = (0, 0, 1/6) (in the Brillouin zone of I4/mmm), moving the atoms mostly perpendicular to c, with 59% of its kinetic energy on Br (40% on Br2 and 19% on Br1), 19% on Au and 15% on Rb, which may be the fit's error or a real instability.", "With the imaginary modes simply left out, phono3py gives 0.19 W/(m K) at 600 K, as a mean over directions, with principal values from 0.12 to 0.23. That is by relaxation times and tunnelling, and without four-phonon scattering. It may be far off, and counts as no value. In our test in DFT, five real crystals with modes of up to 110i cm⁻¹ came out at 0.3 to 1.9 times their measured conductivities.", "In its harmonic spectrum, by frozen waves, a mode at Γ or on the zone's boundary is too soft, beside the calculation's noise, to be sure of its frequency or that it's real."]}, "run_times": {"this_property": ["Drawing of randomly displaced supercells: 1 s on 4 vCPUs (AMD EPYC).", "r²SCAN+rVV10 single point, 86 runs: from 10 s (30 atoms, 24 k-points) to 98 s (50 atoms, 24 k-points) on 16 vCPUs, summing to 49 min.", "r²SCAN DFPT permittivity and Born charges with their ground state (10 atoms, 5×5×5 k-mesh, 14×14×14 k-mesh for the density and further k-points of its own for the field's response): 65 s on 16 vCPUs (AMD EPYC).", "phono3py, harmonic phonons, after a fit of force constants to given forces (10 atoms, 810 q-points): 13 s on 16 vCPUs (AMD EPYC).", "phono3py, phonon Boltzmann transport by relaxation times with three-phonon scattering, after a fit of force constants to given forces (10 atoms, 810 q-points): 62 s on 16 vCPUs (AMD EPYC).", "Together these used 14 vCPU-hours."]}}